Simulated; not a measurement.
{"formula": "Co2V2O5(SeO3)2", "space_group": "P2_1/m", "property": "surface energy and band edges", "of": {"face": "(1 0 2)", "termination": "O, with O at 1.40 Å, 3 O at 1.52 Å, O4Se at 1.74 Å, Co2V2O2 at 1.92 Å and Se at 2.43 Å beneath it as cut"}, "method": {"name": "r²SCAN+U (U = 2.3 eV on Co and 1 eV on V) on a slab, with HSE06 for the band edges that are marked so", "program": "dft", "known_error": "Magnets with a gap are untested, and on ten faces of other crystals ionisation energies were on average 0.8 eV too low in r²SCAN and 0.4 eV off in HSE06, and up to 1.7 and 1.1 too low. No slab in those tests had a U."}, "notes": ["The slab was started in the crystal's magnetic order, and no other was tried at the face.", "The band edges are the crystal's own, and leave out the face's states in the gap.", "The moments are sizes, for each element's outermost atoms, however deep those lie. Each is within a sphere whose radius is about 0.4 of its atom's shortest bond, so a change in that bond at the face changes the value by that alone.", "The cut isn't flat, but goes round some atoms.", "The cut breaks 8.7 Co–O (2.07 to 2.12 Å) and 2.9 V–O (2.08 Å) bonds per nm², for the two new faces together.", "The slab is bare and stoichiometric. A learned potential (PET-OMat) chose its cut and starting positions, from which r²SCAN+U relaxed it, with its middle held. A reconstruction may have been missed.", "The remaining notes are on the crystal's structure and ground state.", "In our tests on oxides, the gap in r²SCAN with a U missed measured ones by 0.5 eV on average, and was about as often too wide as too narrow.", "r²SCAN+U can choose the wrong magnetic order, or give one to a crystal that really has none."], "caution": "Some of these results are doubtful; see the notes after them.", "values": {"surface_energy_J_per_m2": 0.43, "ionisation_energy_eV": 6.7, "electron_affinity_eV": 4.71, "ionisation_energy_hse06_eV": 7.16, "electron_affinity_hse06_eV": 4.34, "gap_at_face_eV": 1.71, "filled_surface_states_above_valence_top_eV": 0.17, "empty_surface_states_below_conduction_bottom_eV": 0.12, "tensile_surface_stress_averaged_over_directions_N_per_m": 0.5, "outer_atoms_move_out_from_slab_middle_A": {"O": -0.57}, "moment_within_spheres_of_topmost_atoms_μB": {"Co": 2.54}, "their_moment_within_spheres_in_the_crystal_μB": {"Co": 2.62}}, "structure": {"cell": {"a": 4.795, "b": 8.866, "c": 10.635, "beta": 101.12}, "sites": [["Co", "4f", 0.042, 0.07, 0.3663], ["V", "4f", 0.4642, 0.5617, 0.1495], ["Se", "2e", 0.6112, 0.25, 0.5499], ["Se", "2e", 0.8607, 0.25, 0.1016], ["O", "2e", 0.3121, 0.25, 0.4328], ["O", "2e", 0.682, 0.25, 0.8511], ["O", "2e", 0.8296, 0.25, 0.2553], ["O", "4f", 0.2121, 0.5973, 0.496], ["O", "4f", 0.2335, 0.041, 0.2082], ["O", "4f", 0.2495, 0.0764, 0.7395], ["O", "4f", 0.3741, 0.6002, 0.9525]], "relaxed_in": "r²SCAN+U (U = 2.3 eV on Co and 1 eV on V)", "starting_structure": "a measured one from the Crystallography Open Database", "slab": {"atoms": 204, "thickness_A": 19.2, "surface_cell": {"a": 8.87, "b": 15.63, "gamma": 90.0}}}, "ground_state": {"method": "r²SCAN+U", "program": "dft", "energy_above_hull_meV_per_atom": 0, "magnetic_order": "antiferromagnetic"}, "notes_on_the_results": {"notes": ["Relaxing moves O atoms by up to 2.8 Å, so the values are of a face that has rearranged, and may no longer end as it was cut.", "In HSE06 the crystal and the slab may have their open shells in different states, so its band edges are less sure.", "In the slab's middle, the orbitals that have a U started from the crystal's own filling. Near its faces they went on from a thinner slab's, which had started from that too. The free atoms were slightly shaken. Some or all of the outer Co ions ended in another filling than the crystal's. The outer ions' other fillings weren't searched, and one may lie lower."]}, "run_times": {"this_property": ["The learned potential PET-OMat, first guess at the structure, which DFT may not use (68 atoms): 11 s on 4 vCPUs (Intel Xeon).", "The learned potential PET-OMat, screening and relaxations of candidate slabs, 6 runs: from 8 s (at most 96 atoms) to 8.0 min (at most 200 atoms, 5 faces) on 16 vCPUs, summing to 23 min.", "r²SCAN+U relaxation in a fixed cell, 8 runs (spin-polarised): from 1.7 min (68 atoms, 4 k-points, cell with vacuum, 6 steps) to 21 min (136 atoms, 4 k-points, cell with vacuum, 8 steps) on 16 vCPUs (AMD EPYC), summing to 74 min.", "r²SCAN+U relaxation in a fixed cell (204 atoms, 4 k-points, spin-polarised, cell with vacuum, 7 steps): 10 min on 32 vCPUs (AMD EPYC).", "r²SCAN+U single point, 12 runs (spin-polarised): from 27 s (68 atoms, 3×3×3 k-mesh) to 9.1 min (204 atoms, 6 k-points, cell with vacuum) on 16 vCPUs (AMD EPYC), summing to 37 min.", "r²SCAN+U single point with band energies, 4 runs (spin-polarised): from 18 s (68 atoms, 8 k-points, bands at 1 k-point) to 32 min (204 atoms, 6 k-points, bands at 17 k-points, cell with vacuum) on 16 vCPUs, summing to 67 min.", "HSE06 single point with band energies (68 atoms, 6 k-points, bands at 3 k-points, spin-polarised): 2.4 min on 32 vCPUs (AMD EPYC).", "HSE06 single point, 3 runs (spin-polarised, cell with vacuum): from 2.9 h (68 atoms, 4 k-points) to 13 h (136 atoms, 2 k-points) on 32 vCPUs (Intel Xeon), summing to 25 h.", "HSE06 single point, with its SCF unconverged, 2 runs (136 atoms, 2 k-points, spin-polarised, cell with vacuum): 53 to 79 min each on 32 vCPUs (Intel Xeon).", "Together these used 942 vCPU-hours.", "These runs were for 3 cuts of its faces together."]}}